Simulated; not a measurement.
{"formula": "Gd2YMg3Pd2Au", "space_group": "Amm2", "property": "relaxed structure and formation energy", "method": {"name": "r²SCAN", "program": "dft", "known_error": "On alloys and other crystals with few anions or none in our tests, it missed measured formation enthalpies by 0.05 eV per atom and volumes by 1.5% on average. Its competing phases and elements may have used any of our builds. Put on one zero, their energies agreed within 0.13 meV per atom in nine of ten, but about one magnetic run in fifty ended in another state."}, "notes": ["A learned potential took the relaxation's first steps, and DFT finished it. No distortion of lower symmetry was looked for, except any that an order of spins or orbitals brings, so the crystal may be unstable against one.", "The values with spin–orbit coupling rest on a further run, with no atom moved and the spins started along c. All the others leave it out.", "The hull is built from a list of measured and predicted phases of these elements, in the same method. Most of those were relaxed by a learned potential and then loosely by DFT, which in a few left the potential's cell as it was.", "In our tests the cohesive energies of 22 transition metals missed by 0.4 eV per atom on average, and a compound carries its elements' errors in proportion.", "The states at the Fermi level are averaged over about 0.1 eV.", "A label such as Mg1 counts that element's sites, in the structure's order.", "Our list of phases has no other structure of this formula, so none was compared.", "r²SCAN can choose the wrong magnetic order in a metal."], "values": {"formation_energy_eV_per_atom": -0.672, "energy_above_hull_meV_per_atom": 4, "cohesive_energy_eV_per_atom": 3.88, "band_gap_eV": 0.0, "states_at_fermi_level_per_eV_per_atom": 0.72, "unenhanced_sommerfeld_coefficient_mJ_per_K2_per_mol_of_atoms": 1.71, "density_g_per_cm3": 7.37, "volume_Å3_per_atom": 22.19, "magnetic_order": "antiferromagnetic", "kind_of_order_is_decided_in_this_method": true, "net_moment_μB_per_formula_unit": 0.0, "formation_energy_with_spin_orbit_eV_per_atom": -0.681, "band_gap_with_spin_orbit_eV": 0.0, "states_at_fermi_level_with_spin_orbit_per_eV_per_atom": 0.72, "dimensions_of_bonding": 3, "is_polar": true, "nearest_neighbours_Å": {"Mg–Au": 2.76, "Mg–Pd": 2.87, "Gd–Pd": 3.04, "Y–Pd": 3.05}, "neighbours": {"Gd": "4 Pd (2 at 3.04 and 2 at 3.05 Å), 1 Au at 3.12 Å and 6 Mg (2 at 3.27 and 4 at 3.40 Å)", "Y": "4 Pd at 3.05 Å, 1 Au at 3.10 Å and 6 Mg (2 at 3.25 and 4 at 3.39 Å)", "Mg1": "2 Au at 2.76 Å, 2 Pd at 2.88 Å, 2 Mg at 3.22 Å, 2 Y at 3.25 Å and 4 Gd at 3.40 Å", "Mg2": "2 Au at 2.76 Å, 2 Pd at 2.87 and 2.91 Å, 2 Mg at 3.20 and 3.22 Å, 4 Gd (2 at 3.27 and 2 at 3.40 Å) and 2 Y at 3.39 Å", "Pd": "3 Mg (1 at 2.87, 1 at 2.88 and 1 at 2.91 Å), 4 Gd (2 at 3.04 and 2 at 3.05 Å) and 2 Y at 3.05 Å", "Au": "6 Mg at 2.76 Å, 1 Y at 3.10 Å and 2 Gd at 3.12 Å"}, "shortest_distances_of_other_pairs_Å": {"Gd–Gd": 3.91, "Gd–Y": 3.92}, "lowest_mixture_of_other_formulas": [{"formula": "GdMgPd", "space_group": "P-62m", "share_of_atoms": 0.556, "formation_energy_eV_per_atom": -0.646, "structure_is_from": "the Materials Project"}, {"formula": "Y3Mg3PdAu2", "space_group": "P-62m", "share_of_atoms": 0.333, "formation_energy_eV_per_atom": -0.72, "structure_is_from": "OQMD"}, {"formula": "GdMgAu", "space_group": "P-62m", "share_of_atoms": 0.111, "formation_energy_eV_per_atom": -0.691, "structure_is_from": "the Materials Project"}], "energy_above_that_mixture_meV_per_atom": 4}, "structure": {"cell": {"a": 4.084, "b": 13.042, "c": 7.501}, "sites": [["Gd", "4d", 0, 0.2075, 0], ["Y", "2a", 0, 0, 0.3779], ["Mg", "2b", 0.5, 0, 0.0402], ["Mg", "4e", 0.5, 0.1228, 0.668], ["Pd", "4e", 0.5, 0.1662, 0.2925], ["Au", "2a", 0, 0, 0.7917]], "relaxed_in": "r²SCAN", "before_relaxation": {"source": "a calculated one from the Open Quantum Materials Database", "space_group": "Amm2", "cell": {"a": 4.087, "b": 13.068, "c": 7.51}, "sites": [["Gd", "4d", 0, 0.2077, 0], ["Y", "2a", 0, 0, 0.378], ["Mg", "2b", 0.5, 0, 0.0422], ["Mg", "4e", 0.5, 0.1237, 0.6676], ["Pd", "4e", 0.5, 0.1669, 0.2924], ["Au", "2a", 0, 0, 0.7925]]}}, "notes_on_the_results": {"notes": ["The formation energy is relative to ferromagnetic hcp Gd, hcp Y (ferromagnetic in r²SCAN, unlike the real metal; the moments lower that metal by about 40 meV per Y atom), hcp Mg, fcc Pd (ferromagnetic in r²SCAN, unlike the real metal; the moments lower that metal by about 10 meV per Pd atom) and fcc Au."]}, "run_times": {"relaxation_and_ground_state": ["The learned potential PET-OMat, first guess at the structure, which DFT may not use (9 atoms): 12 s on 4 vCPUs (AMD EPYC).", "r²SCAN single point, 5 runs (9 atoms, spin-polarised): from 13 s (54 k-points) to 23 s (240 k-points, light settings) on 4 vCPUs (AMD EPYC), summing to 90 s.", "r²SCAN single point, 17 runs (spin-polarised): from 9 s (9 atoms, 224 k-points, light settings) to 1.9 min (36 atoms, 120 k-points, light settings) on 16 vCPUs (AMD EPYC), summing to 7.3 min.", "r²SCAN relaxation, 2 runs (spin-polarised, 4 steps): 14 s (9 atoms, 180 k-points) and 49 s (18 atoms, 240 k-points) on 16 vCPUs (AMD EPYC).", "r²SCAN single point with band energies (18 atoms, 240 k-points, bands at 102 k-points, spin-polarised): 64 s on 16 vCPUs (AMD EPYC).", "r²SCAN single point with density of states (18 atoms, 48 k-points, 384-point k-mesh for the density of states, spin-polarised): 24 s on 16 vCPUs (AMD EPYC).", "r²SCAN+SOC single point with density of states (18 atoms, 48 k-points, 384-point k-mesh for the density of states): 59 s on 16 vCPUs (AMD EPYC).", "Together these used 3.0 vCPU-hours."]}}